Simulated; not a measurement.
{"formula": "BaLaAu2", "space_group": "P2_1/m", "property": "plasma frequency and Fermi velocity", "method": {"name": "r²SCAN", "program": "The DFT code and BoltzTraP2 26.3.1", "known_error": "In our tests on 28 metals, its plasma frequencies missed the measured ones by 13% in the median and were mostly too high, most of all in the magnets Fe and FeSn, at 1.7 and 2.6 times the measured."}, "notes": ["BoltzTraP2 interpolated the bands from 1778 irreducible k-points. The sums over the Fermi surface are at 300 K, without spin–orbit coupling. The plasma frequency is Drude's, unscreened. All electrons are taken to have one mean free path λ, which isn't calculated. Correlations that make electrons heavier are left out."], "structure": {"cell": {"a": 6.154, "b": 4.973, "c": 7.911, "beta": 96}, "sites": [["Ba", "2e", 0.1434, 0.25, 0.192], ["La", "2e", 0.3557, 0.25, 0.6807], ["Au", "2e", 0.6254, 0.25, 0.0519], ["Au", "2e", 0.8304, 0.25, 0.5271]], "relaxed_in": "r²SCAN", "starting_structure": "a calculated one from the Open Quantum Materials Database"}, "values": {"plasma_frequency_eV": 2.85, "rms_fermi_velocity_1e5_m_per_s": 3.28, "resistivity_times_mean_free_path_1e-16_ohm_m2": 21.6, "lowest_plasma_frequency_eV": 2.55, "highest_plasma_frequency_eV": 3.27, "resistivity_times_mean_free_path_along_best_axis_1e-16_ohm_m2": 17.2, "resistivity_times_mean_free_path_along_worst_axis_1e-16_ohm_m2": 25.9}, "ground_state": {"method": "r²SCAN", "program": "dft", "energy_above_hull_meV_per_atom": 43, "magnetic_order": "none"}, "notes_on_the_results": {"notes": ["The plasma frequency is 3.27 eV along b, 2.67 at 12° from the normal to the ab plane and 2.55 at 12° from a, with a root mean square of 2.85. On their own k-mesh, these sums have 0.87 states per eV and atom at the Fermi level.", "The resistivity times λ is 17.2 × 10⁻¹⁶ Ω m² along b, 23.8 at 20° from the normal to the ab plane and 25.9 at 20° from a, with a harmonic mean of 21.6.", "The remaining notes are on the crystal's structure and ground state.", "Another structure of this formula, one from OQMD in space group Pmn2_1, lies 20 meV per atom below the crystal."]}, "run_times": {"this_property": ["r²SCAN single point with band energies, 8 runs (8 atoms, 196 k-points): from 11 s (bands at 637 k-points) to 25 s (bands at 889 k-points) on 16 vCPUs, summing to 2.1 min.", "BoltzTraP2, band interpolation and Boltzmann transport, 4 runs (8 atoms, 6 bands): from 2 s (95 irreducible k-points) to 11 s (1,778 irreducible k-points) on 4 vCPUs (Intel Xeon), summing to 18 s.", "Together these used 35 vCPU-minutes."]}}